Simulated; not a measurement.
{"fragment": "MoO2(HCl)(NH)", "formula": "MoH2NO2Cl", "face": "β-Mo₂N(001)", "about": "Part of a network of reactions for the thermal atomic layer deposition of Mo2N on itself. The slab was cut from the crystal at rev-vdW-DF2's lattice (a = 4.244, c = 7.987 Å), and is 10.3 Å thick, with its lowest 67% of atoms held and Mo and N outermost. In rev-vdW-DF2 it had the lowest surface energy of 12 endings with the film's own formula, of 8 low-index faces that aren't polar, each in its smallest cell. In rev-vdW-DF2's tests of this slab with Cl, CO and an adatom, a finer k-mesh than the energies' moved an energy of adsorption by up to 0.03 eV (1.3%), a wider cell (where the site was the same) by 0.01 eV (0.4%), and more held layers by 0.01 eV (0.6%), where the percentages are of those energies' mean size. In rev-vdW-DF2 3.5% of the bulk crystal's phonon modes are imaginary, down to 125i cm⁻¹, so it may distort, though this slab didn't. By that functional's static energies this ending would take up more N wherever the film is stable, so a lone fragment here binds to a face that would probably be partly covered. Vibrations are taken on a rigid slab, so by the reduced mass the stretch of a bond to one of its N, other than H's, can be a quarter or more too low. The film is taken to be this form of the crystal, though it may grow in another, or be amorphous.", "method": "Plane-wave PAW DFT. rev-vdW-DF2 made the structures and vibrations, from starts that learned potentials proposed, and r²SCAN+rVV10, optB88-vdW and RPBE are single points on those structures. optB88-vdW is close kin to rev-vdW-DF2, so their agreement shows little, and RPBE has no dispersion, so it binds large fragments too weakly. A star marks what is adsorbed. Each fragment is alone in its cell on a clean face, where a film that grows is crowded and rough. Energies are electronic, with no zero-point energy unless they say so. The slab is Mo72N36, with its lowest 72 atoms held, in a cell of 1.08 nm² by 27.5 Å, with a dipole correction. Its k-mesh is 2×2 shifted for structures and 3×3 shifted for energies, which are extrapolated from a Gaussian smearing of 0.2 eV. Each energy had a search for lower electronic states. rev-vdW-DF2's also tested for a magnet, and the other methods have spin only where it found one. Free molecules and solids were relaxed in rev-vdW-DF2 too, in cells and meshes of their own, and each method has one cutoff for them and the slab. Atoms count as bonded within 1.22 times the sum of their covalent radii plus 0.1 Å, and hollows of different stacking aren't told apart. Wavenumbers are with the slab held still, so by the reduced mass the stretch of a bond to one of its atoms is too low, by up to about half where that atom is much the lighter.", "search": "The learned potential PET-MAD relaxed 112 starts, which were made by docking it at random sites. It then tried 96 changes to the lowest. Another learned potential relaxed 144 more starts. DFT relaxed 5 of the proposed structures.", "known_errors": ["Against 9 binding energies of H, O and small molecules on Ru, Rh and Ir, derived from measurements, the mean absolute error was 0.33 eV (29% of the mean size) in rev-vdW-DF2, 0.49 (43%) in r²SCAN+rVV10, 0.33 (29%) in optB88-vdW and 0.29 (25%) in RPBE. In rev-vdW-DF2, all of them were too strong. RPBE's error is mostly that of NH₃ and two alkanes, which it binds too weakly or not at all. In rev-vdW-DF2, 7 differences between them of over 0.2 eV (0.61 on average) were 25% off, and 100% had the right sign. So rev-vdW-DF2 missed our pass mark (0.2 eV and 25%, with differences under 50% off and 85% right in sign). Trends between faces are barely tested. No measured case had a halogen, a precursor or a large ligand, or was on Mo or a compound.", "In all 26 whole reactions that were checked against tabulated enthalpies (of metal halides, carbonyls and RuO₄), all four methods put the way from the gaseous precursor to the film too far uphill, by a mean 1.6 to 1.9 eV a molecule (47% to 57% of the mean size). Their spread doesn't show this error, and how it's shared among the steps is unknown.", "A random 75 early fragments were searched again, about three times as hard and from another seed. In rev-vdW-DF2 that found a state over 0.1 eV lower (3% of a mean formation energy) in 6 of them, by at most 0.8 eV. The larger ones among them had had about 50 to 65 starts on PET-MAD, where later ones have 112."], "first_starts_that_became_something_else_on_PET-MAD": {"MoO2(NH)Cl* + H*": 33, "MoO(NH)(OH)* + Cl*": 21, "MoO2(NH)* + Cl* + H*": 20, "MoO(NH)(OH)Cl*": 8, "others": 22}, "formation_energy_eV": {"reaction": "Mo(solid) + HCl(g) + NH3(g) + 2 H2O(g) → MoO2(HCl)(NH)* + 3 H2(g)", "rev-vdW-DF2": -2.8, "r²SCAN+rVV10": -2.98, "optB88-vdW": -3.13, "RPBE": -1.44, "range": "1.69 eV, 65% of their mean size (0.33 eV without RPBE)", "signs": "agree"}, "in_rev-vdW-DF2": {"bonded": "Mo to 4 Mo; N to 1 Mo; O to 1 Mo (×2)", "bonds_to_the_slab_Å": {"Mo1–Mo(s)": [2.65, 2.74, 2.77, 3.19], "N4–Mo(s)": [2.03], "O6–Mo(s)": [2.02], "O7–Mo(s)": [2.0]}, "own_bonds_Å": {"Mo1–Cl2": 2.92, "Cl2–H3": 1.32, "Mo1–N4": 1.93, "N4–H5": 1.02, "Mo1–O6": 1.86, "Mo1–O7": 1.87}, "bader_charge_e": -1.29, "bader_charges_e": {"Mo1": 1.54, "Cl2": -0.35, "H3": 0.36, "N4": -1.21, "H5": 0.37, "O6": -1.0, "O7": -0.99}, "work_function_eV": {"clean": 4.15, "with_it": 4.38}, "d_band_centre_of_the_bonded_atoms_when_clean_eV": -0.3, "largest_move_of_a_slab_atom_Å": 0.21, "wavenumbers_cm-1": "40 43 87 109 117 188 212 223 280 386 396 422 435 439 507 663 672 702 782 2434 3409", "structure_Å": "Mo1 0.00 0.00 1.71; Cl2 0.65 0.65 4.48; H3 1.36 1.27 3.55; N4 0.87 -1.72 1.90; H5 0.97 -2.43 2.63; O6 -1.63 0.89 1.88; O7 1.37 1.28 1.72; Mo(s) 1.27 1.20 -0.28; Mo(s) -1.71 -1.77 -0.32; Mo(s) 1.15 -1.75 -0.10; Mo(s) -1.71 1.10 -0.14"}, "doubts": ["Some of these results are doubtful; see the notes after them."], "notes_on_the_results": {"doubts": ["In DFT 3 of its 5 starts didn't stay whole, and the lowest of those became MoO2(NH2)Cl*, so this minimum may be a high and short-lived one, whose energy is no guide to how strongly the face binds it."]}, "run_times": ["a search for a fragment's poses with the learned potential PET-MAD (115 atoms): 2,362 s on 16 vCPUs (Intel Xeon).", "relaxations with a learned potential, and not DFT (115 atoms): 27 s on one shared H100.", "rev-vdW-DF2 relaxation of a slab, 6 runs (108 to 115 atoms): 56 to 717 s each on 16 vCPUs (AMD EPYC, Intel Xeon).", "rev-vdW-DF2 single point on a slab, with a search for lower electronic states, 3 runs (108 to 115 atoms): 31 to 1,487 s each on 16 vCPUs (AMD EPYC, Intel Xeon).", "r²SCAN+rVV10 single point on a slab, with a search for lower electronic states, 2 runs (108 to 115 atoms): 187 to 227 s each on 16 vCPUs (AMD EPYC).", "optB88-vdW single point on a slab, with a search for lower electronic states, 2 runs (108 to 115 atoms): 95 to 134 s each on 16 vCPUs (Intel Xeon).", "RPBE single point on a slab, with a search for lower electronic states, 2 runs (108 to 115 atoms): 111 to 122 s each on 16 vCPUs (Intel Xeon).", "rev-vdW-DF2 force constants of an adsorbate by finite differences in the DFT code, 2 runs (115 atoms): 326 to 877 s each on 16 vCPUs (AMD EPYC, Intel Xeon)."]}